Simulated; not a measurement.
{"formula": "Ag2Ga2TeSe3", "space_group": "C2", "property": "point defect", "of": {"defect": "Ga on Ag's site"}, "method": {"name": "r²SCAN+rVV10 supercell at one k-point, searched from several starting structures in PBEsol, corrected for its size, and set against HSE06's band edges", "program": "VASP 6.6.1, with our DFT code for the band edges and the permittivity, and pydefect 0.10.1 for the correction", "known_error": "This sort of defect wasn't checked systematically, but donors' levels deeper than 0.1 eV were 0.4 eV from measured ones on average, and anion vacancies' 0.6 eV; formation energies were 0.5 eV off for Schottky and Frenkel pairs, nearly all in halides, and a like calculation of neutral oxygen vacancies was 0.8 eV off."}, "notes": ["Charges from +2 to 0 were calculated, in a supercell of 48 atoms whose images lie 11.1 Å apart. There, at one mean-value k-point, away from Γ, VASP relaxed ten defect structures with PBEsol, and then, with r²SCAN+rVV10, the best at each charge that the defect held. A relaxation stops, often at its first step in the second functional, once it is predicted to gain under 4 meV more in the first or 8 meV in the second, and that gain is counted. One that runs out of steps may have up to 50 meV left. The size correction (after Kumagai and Oba) uses a static permittivity of 10.8 to 11.1 by axis.", "The remaining notes are on the crystal's structure and ground state.", "r²SCAN+rVV10 puts Cu's and Ag's filled d levels too high, so such a compound's gap is typically 0.6 to 1.1 eV too narrow, and can close."], "caution": "Some of these results are doubtful; see the notes after them.", "structure": {"cell": {"a": 12.629, "b": 6.01, "c": 6.144, "beta": 117.71}, "sites": [["Ag", "4c", 0.1343, 0, 0.8754], ["Ga", "4c", 0.1276, 0.4748, 0.3867], ["Te", "2a", 0, 0.7146, 0], ["Se", "2b", 0, 0.2561, 0.5], ["Se", "4c", 0.251, 0.2306, 0.286]], "relaxed_in": "r²SCAN+rVV10", "starting_structure": "a calculated one from the Materials Project"}, "values": {"host_band_gap_eV": 1.37, "stable_charges": [2, 0], "further_charges_may_be_stable": true, "transition_levels": [{"charges": "+2/0", "above_valence_band_eV": 0.82, "below_conduction_band_eV": 0.54}], "formation_energy_with_fermi_level_at_valence_band_top_eV": {"+2": -0.24, "+1": 0.63, "0": 1.41}, "formation_energy_with_fermi_level_in_mid_gap_eV": 1.13, "growth_for_these_energies": {"favours_the_defect": "most", "chemical_potentials_from_elements_at_0_K_eV": {"Ga": -0.72, "Ag": 0.0}, "in_equilibrium_with": ["the phases into which the crystal would decompose, in its place", "elemental Ag", "solid Ga₂Se₃ from the Materials Project", "solid AgGaTe₂ from the Materials Project"]}, "opposite_growth": {"chemical_potentials_from_elements_at_0_K_eV": {"Ga": -1.13, "Ag": -0.12}, "in_equilibrium_with": ["the phases into which the crystal would decompose, in its place", "elemental Te", "solid Ag₂Te from the Materials Project", "solid AgGaSe₂ from the Materials Project"], "adds_to_formation_energy_eV": 0.29}, "capture_of_a_carrier": {"charge_before": 0, "captures": "hole", "zero_phonon_line_eV": 0.78, "relaxation_energy_eV": 0.46, "mean_phonon_energy_meV": 12, "huang_rhys_factor": 37.3, "classical_barrier_to_nonradiative_capture_eV": 0.05, "emission_peak_if_radiative_eV": null, "emission_width_at_300_K_eV": null}}, "ground_state": {"method": "r²SCAN+rVV10", "program": "our DFT code", "energy_above_hull_meV_per_atom": 12, "magnetic_order": "none"}, "notes_on_the_results": {"notes": ["Aligned by the mean electrostatic potential, HSE06's valence-band top lies 0.32 eV below r²SCAN+rVV10's, and its conduction-band bottom 0.25 eV above r²SCAN+rVV10's, whose gap is 0.79 eV with the supercell's settings. These values leave out spin–orbit coupling, which narrows the ground state's gap by 0.07 eV. Unless it is said below, a deep level stays put while those edges move, so its depth changes by that edge's shift.", "The level (+2/0) takes more than one electron at once, but there the charge +1 lies 0.04 eV higher, so near that a negative U isn't shown.", "At a charge of +2, it has 3 Se at 2.48 to 2.51 Å and 1 Te at 2.63 Å, where Ag had 3 Se at 2.64 Å and 1 Te at 2.76 Å. At a charge of 0, it has 3 Se at 2.78 Å, 1 Ag at 2.97 Å, 1 Te at 3.24 Å and 1 Ga at 3.38 Å, where Ag had 3 Se at 2.64 Å and 1 Te at 2.76 Å, and lies 0.9 Å off the site.", "These energies put the crystal 12 meV per atom above its competing phases of other formulas, which is within the functional's error, so it is taken as level with them, which narrows the chemical potentials' range or fixes them.", "At a charge of 0 the defect can capture a hole from the valence-band top, which frees 0.78 eV. The atoms then move, by 10.9 amu^½ Å in mass-weighted distance, and give 0.46 eV to phonons, so the emission peaks at 0.32 eV. Of that relaxation, 0.03 eV is the correction for the cell's size, mostly for the ions' polarisation beyond it. The motion and its forces are only those within the cell. By the forces that set off that motion, the phonons' mean energy is 12 meV, and so the Huang–Rhys factor is 37. That makes the band 0.18 eV wide at half its height in the cold, and 0.37 eV at 300 K. The two states' parabolas cross 0.05 eV up, which is the classical barrier to capture without light. Any error in HSE06's gap passes into these energies. This capture is at the level (+1/0), 0.78 eV above the valence-band top and 0.59 eV below the conduction-band bottom. That isn't among the levels above, since the state at a charge of +1 misses being stable by 0.04 eV where it comes nearest. In that state, with one unpaired electron and 34% of the atoms' spin on one Ga, it has 3 Se at 2.62 to 2.65 Å and 1 Te at 2.77 Å, where Ag had 3 Se at 2.64 Å and 1 Te at 2.76 Å. Stiff modes rule the phonons' mean energy, so the Huang–Rhys factor is a lower bound. By these energies so much of what the capture frees goes to phonons that it would hardly give light, so its peak and width are only for information. In our tests in GaN, this method's emission peaks were 0.15 to 0.9 eV too low.", "No run was made at a negative charge, since the search stops where PBEsol shows no level of the defect's own for more electrons, so such a state isn't ruled out.", "With the Fermi level less than 0.12 eV above the valence-band top its energy is below zero, so it would form until it had pushed the Fermi level back.", "Places off the site weren't searched at a charge of +2, and so small an ion may lie lower at one. Only the nearest neighbours are listed, so longer bonds may be left out."]}, "run_times": {"this_property": ["Our DFT code, r²SCAN single point, 2 runs (8 atoms): 11 s (48 k-points) and 19 s (200 k-points) on 4 vCPUs.", "Our DFT code, r²SCAN single point with band energies, 3 runs (8 atoms): from 8 s (120 k-points, bands at 5 k-points) to 81 s (120 k-points, bands at 194 k-points) on 4 vCPUs, summing to 1.7 min.", "Our DFT code, HSE06 single point with band energies (8 atoms, 75 k-points, bands at 2 k-points): 1.7 min on 16 vCPUs (AMD EPYC).", "Our DFT code, r²SCAN DFPT Γ-point phonons, permittivity and Born charges with their ground state (8 atoms, 120 k-points, 7×7×7 k-mesh for the density and further k-points of its own for the field's response): 2.9 min on 16 vCPUs (AMD EPYC).", "pydefect, finite-size charge corrections, 12 runs: 2 to 4 s each on 4 vCPUs, summing to 27 s.", "Its runs, timed or not, include those on the perfect crystal, and any on an element, but not those behind its hull of competing phases."]}}